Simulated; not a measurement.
{"material": "amorphous Si₈₄Ge₁₆ oxide", "family": "silicate glasses and oxynitrides", "design": {"base": "Si", "second": "Ge", "second_percent": 16, "third": null, "third_percent": 0, "fourth": null, "fourth_percent": 0, "nitrogen": 0}, "nominal_atomic_percent": {"Ge": 5.33, "O": 66.67, "Si": 28.0}, "method": "One cell of this glass, which learned potentials quenched from the melt and DFT then relaxed. One cell's values scatter about the glass's. Springs kept the hot anions from pairing. So fast a quench leaves more disorder than a real glass has, and the composition may really crystallise or unmix. VASP then calculated the cells in r²SCAN+rVV10 at one k-point, without spin. A cell counts as relaxed if no force is over 0.15 eV/Å. A learned potential proposes how the ions follow a strain or a field, and directions in which it slides are pinned. That can leave one cell's modulus a fifth too high. The moduli are Voigt's averages, an upper bound. Neighbours are counted within 1.32 times the cation's usual distance to its three nearest anions, and their means are over the cations. The mean bond length averages each kind of bond's median. The formation energy is from the elements' crystals and molecules, whose runs had their own cutoff and k-meshes, with no correction. The electrons' responses are plain r²SCAN's. The spectrum is of independent electrons on a finer mesh, with the empty bands raised by HSE06's shift. Tauc's line is fitted where α is 30,000 to 100,000 per cm, and no gap is given where it ends well below the cells' lowest transitions. The index is at 633 nm, from ε∞ in a finite field, with that spectrum's dispersion.", "check_against_measurements": {"summary": "Against measurements on dense films and bulk glasses of oxides and oxynitrides, this method's mean error, and its root-mean-square error in a change, were: density 1% low and 5% (45 cases); Young's modulus 18% low and 21% (29 cases); index 1% high and 3% (34 cases); dielectric constant κ 3% low and 37% (76 cases); Tauc gap 13% low and 23% (31 cases, and 1 with no value). Over amorphous materials of all sorts, they were 1% high and 2% for 50 bond lengths, and 1% high and 13% for 53 coordination numbers. No formation energy or thermal conductivity was compared.", "properties": {"density": {"bar": "met", "least_change_taken_as_resolved": "12%"}, "Young's modulus": {"bar": "missed, with an error in a change of 21% (23% among films), against a bar of 11% and 64% for predicting no change", "least_change_taken_as_resolved": "26%"}, "refractive index": {"bar": "missed, with an error in a change of 4.1% among films, against a bar of 3.5% and 19% for predicting no change", "least_change_taken_as_resolved": "7%"}, "dielectric constant κ": {"bar": "missed, with an error in a change of 37% (45% among films), against a bar of 15% and 90% for predicting no change", "least_change_taken_as_resolved": "57%"}, "Tauc gap": {"bar": "missed, with an error in a change of 23%, against a bar of 9% and 39% for predicting no change", "least_change_taken_as_resolved": "26%"}, "mean bond length": {"bar": "missed, with an error in a change of 2.7% among films, against a bar of 2% and 22% for predicting no change", "least_change_taken_as_resolved": "4%"}, "mean coordination number": {"bar": "missed, with an error in a change of 13% (15% among films), against a bar of 10% and 69% for predicting no change", "least_change_taken_as_resolved": "17%"}}}, "atoms_in_the_cell": {"Ge": 5, "O": 66, "Si": 28}, "density_g_per_cm3": 2.318, "youngs_modulus_gpa": 58.256, "mean_coordination": 4.061, "mean_bond_length_angstrom": 1.641, "formation_energy_ev_per_atom": -2.783, "static_dielectric_constant": 3.879, "refractive_index": 1.461, "tauc_gap_ev": 5.955, "bulk_modulus_gpa": 32.74, "shear_modulus_gpa": 24.204, "electronic_dielectric_constant": 2.112, "hse06_gap_between_levels_at_gamma_ev": 6.297, "failures": [], "structure_from_the_learned_potential": {"cubic_cell_side_angstrom": 11.68, "positions_angstrom": {"Ge": [[3.494, 6.346, 8.198], [6.712, 7.368, 11.151], [7.56, 8.518, 2.509], [4.481, 5.521, 11.04], [2.883, 1.707, 4.111]], "O": [[2.067, 8.441, 1.307], [2.36, 9.926, 6.253], [4.718, 3.782, 10.578], [2.809, 5.124, 7.152], [0.285, 9.511, 11.182], [10.031, 5.766, 2.653], [2.89, 2.79, 0.585], [5.465, 10.818, 9.392], [6.963, 10.147, 2.373], [10.348, 8.153, 9.618], [6.511, 7.826, 3.709], [4.976, 7.254, 11.021], [10.407, 10.747, 9.358], [1.482, 1.844, 3.012], [8.766, 4.407, 0.881], [0.196, 3.606, 4.465], [7.526, 7.297, 6.965], [9.21, 8.313, 3.008], [4.933, 0.22, 2.393], [9.448, 2.645, 6.68], [9.793, 6.872, 5.767], [9.647, 0.006, 6.941], [2.326, 2.517, 5.544], [0.814, 5.628, 8.752], [9.543, 6.096, 8.229], [0.612, 3.554, 7.136], [6.024, 11.075, 0.171], [9.161, 1.21, 4.539], [4.247, 1.112, 10.807], [1.241, 4.487, 11.281], [11.523, 7.444, 3.961], [3.206, 5.806, 9.811], [5.451, 2.475, 1.068], [1.155, 7.113, 10.978], [7.079, 8.631, 9.976], [5.843, 9.038, 7.626], [10.754, 5.662, 10.549], [8.096, 4.865, 6.471], [6.694, 1.37, 10.207], [2.678, 7.817, 7.71], [7.178, 2.801, 7.993], [8.384, 6.325, 10.544], [4.643, 9.585, 4.791], [5.109, 7.234, 5.724], [7.897, 10.585, 8.495], [7.178, 2.724, 5.366], [0.88, 9.494, 8.594], [3.501, 5.361, 0.817], [5.242, 6.486, 8.13], [3.312, 0.175, 4.767], [10.902, 3.27, 2.068], [8.113, 3.606, 10.226], [0.535, 5.889, 6.083], [1.553, 4.367, 2.255], [6.952, 1.691, 3.022], [9.02, 1.266, 9.175], [4.424, 9.506, 1.644], [7.518, 7.75, 0.955], [0.284, 8.389, 6.388], [2.41, 9.747, 3.516], [8.694, 3.607, 3.395], [11.213, 7.758, 1.352], [4.332, 2.46, 3.489], [11.556, 1.375, 5.806], [6.471, 5.427, 11.542], [3.869, 7.604, 3.284]], "Si": [[5.035, 8.06, 4.337], [2.292, 4.28, 0.822], [7.756, 2.253, 9.407], [7.954, 3.283, 6.664], [0.704, 5.689, 10.372], [7.957, 4.814, 11.255], [5.424, 1.754, 2.514], [0.74, 2.746, 5.748], [0.759, 8.226, 0.397], [0.605, 3.24, 2.936], [8.022, 2.288, 4.05], [9.617, 4.263, 2.248], [1.19, 5.05, 7.291], [4.327, 2.556, 11.559], [9.244, 11.474, 8.506], [1.569, 8.9, 7.244], [5.94, 7.519, 7.084], [9.95, 1.264, 5.977], [11.342, 9.471, 9.672], [3.16, 8.81, 2.41], [11.378, 7.15, 5.545], [6.574, 9.74, 8.89], [5.59, 0.246, 10.55], [10.478, 7.319, 2.724], [9.804, 6.644, 9.707], [5.584, 10.629, 1.653], [8.753, 6.276, 6.836], [3.152, 10.273, 4.876]]}}, "structure_relaxed_by_dft": {"cubic_cell_side_angstrom": 11.648, "positions_angstrom": {"Ge": [[3.496, 6.314, 8.191], [6.714, 7.363, 11.109], [7.541, 8.502, 2.508], [4.482, 5.518, 11.029], [2.891, 1.719, 4.108]], "O": [[2.047, 8.438, 1.306], [2.37, 9.909, 6.251], [4.692, 3.779, 10.538], [2.818, 5.076, 7.157], [0.254, 9.505, 11.165], [10.011, 5.745, 2.667], [2.884, 2.798, 0.609], [5.428, 10.786, 9.356], [6.943, 10.135, 2.386], [10.315, 8.127, 9.584], [6.473, 7.781, 3.674], [4.976, 7.259, 10.99], [10.365, 10.713, 9.316], [1.484, 1.841, 3.013], [8.738, 4.405, 0.885], [0.169, 3.593, 4.464], [7.511, 7.28, 6.935], [9.187, 8.286, 3.019], [4.889, 0.222, 2.376], [9.426, 2.627, 6.635], [9.79, 6.846, 5.749], [9.62, 11.635, 6.899], [2.328, 2.541, 5.534], [0.809, 5.625, 8.732], [9.499, 6.058, 8.206], [0.593, 3.54, 7.133], [6.002, 11.044, 0.167], [9.15, 1.187, 4.498], [4.211, 1.107, 10.773], [1.243, 4.495, 11.28], [11.52, 7.433, 3.946], [3.191, 5.813, 9.813], [5.444, 2.464, 1.046], [1.138, 7.117, 10.936], [7.077, 8.62, 9.924], [5.803, 9.003, 7.593], [10.717, 5.641, 10.528], [8.076, 4.847, 6.414], [6.659, 1.371, 10.175], [2.687, 7.781, 7.68], [7.156, 2.806, 7.96], [8.342, 6.311, 10.514], [4.641, 9.551, 4.777], [5.087, 7.187, 5.708], [7.855, 10.566, 8.436], [7.153, 2.683, 5.337], [0.893, 9.459, 8.591], [3.506, 5.371, 0.847], [5.249, 6.441, 8.119], [3.329, 0.194, 4.775], [10.879, 3.26, 2.053], [8.093, 3.596, 10.198], [0.571, 5.871, 6.057], [1.555, 4.374, 2.286], [6.94, 1.659, 2.987], [8.985, 1.261, 9.132], [4.423, 9.459, 1.649], [7.522, 7.76, 0.941], [0.293, 8.37, 6.383], [2.408, 9.745, 3.513], [8.668, 3.587, 3.384], [11.169, 7.723, 1.34], [4.337, 2.475, 3.478], [11.544, 1.35, 5.785], [6.437, 5.408, 11.537], [3.819, 7.569, 3.292]], "Si": [[5.007, 8.016, 4.324], [2.296, 4.291, 0.853], [7.724, 2.249, 9.374], [7.93, 3.268, 6.623], [0.703, 5.681, 10.352], [7.917, 4.795, 11.232], [5.41, 1.75, 2.494], [0.736, 2.738, 5.743], [0.743, 8.218, 0.397], [0.6, 3.233, 2.938], [8.002, 2.257, 4.02], [9.593, 4.251, 2.246], [1.196, 5.029, 7.279], [4.305, 2.554, 11.518], [9.208, 11.44, 8.462], [1.583, 8.878, 7.236], [5.922, 7.481, 7.063], [9.936, 1.243, 5.937], [11.306, 9.449, 9.646], [3.142, 8.787, 2.412], [11.374, 7.13, 5.528], [6.54, 9.718, 8.846], [5.555, 0.245, 10.516], [10.456, 7.299, 2.725], [9.771, 6.619, 9.676], [5.564, 10.6, 1.651], [8.732, 6.253, 6.8], [3.158, 10.258, 4.874]]}}, "run_times": ["melt and quench on the learned potential PET-MAD-S 1.6 (with VASP's single points, to correct its pressure), 6 runs (99 to 102 atoms): 7,041 to 9,775 s each on 4 vCPUs (AMD EPYC).", "r²SCAN+rVV10 relaxation in VASP, 6 runs (99 to 102 atoms): 420 to 980 s each on 16 vCPUs (AMD EPYC).", "r²SCAN response to a field in VASP, 4 runs (99 to 102 atoms): 1,135 to 1,893 s each on 16 vCPUs (AMD EPYC, Intel Xeon).", "r²SCAN+rVV10 force constants in VASP, 4 runs (99 to 102 atoms): 643 to 1,640 s each on 16 vCPUs (AMD EPYC, Intel Xeon).", "r²SCAN+rVV10 elastic constants in VASP, 6 runs (99 to 102 atoms): 1,588 to 2,518 s each on 16 vCPUs (AMD EPYC).", "HSE06 levels in VASP, 4 runs (99 to 102 atoms): 159 to 382 s each on 16 vCPUs (AMD EPYC).", "r²SCAN optical spectrum in VASP, 4 runs (99 to 102 atoms): 483 to 1,256 s each on 16 vCPUs (AMD EPYC, Intel Xeon).", "r²SCAN response to a field in VASP (again, by damped steps, as the Born charges had missed their sum rule), 2 runs (99 atoms): 1,747 to 2,409 s each on 16 vCPUs (AMD EPYC, Intel Xeon)."]}